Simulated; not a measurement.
{"subject": "Diffusion of Be along the coincidence interface of Ru(0001) with β-Si3N4(0001)", "series": ["Solutes and the host's own atoms diffusing along the coincidence interface of Ru(0001) with β-Si3N4(0001), in which the moving element changes", "Diffusion of Be along interfaces of Ru (hcp), in which the liner or cap changes"], "method": "Plane-wave PAW r²SCAN, at a cutoff of 510 eV, with no spin–orbit coupling, zero-point energy, tunnelling or entropy. The periodic cell has 318 sites and one defect, 13.5 Å from its images. Its size is fixed, as are the atoms at its second interface, 12.5 Å away. The perfect crystal's cell has 96 sites, and meshes that are about as dense. A learned potential proposed the defect's forms and the hops between them, some of several atoms at once, from 4.5 Å into the Ru, where heights are negative, to 1.0 Å beyond the interface. The guest wasn't tried on the sites of the Si3N4 or inside that, where it may lie lower. An optimiser of ours then relaxed on r²SCAN's forces the forms that might be lowest, and the forms and saddles of the lowest routes, aiming at 0.03 eV/Å, on 2 k-points and with a Gaussian smearing of 0.25 eV. Those runs had no spin. It passed by those of the host's hops that the potential, corrected by the case's DFT results, put about 0.3 eV or more under their route's top. Hops in which atoms pass from site to site in a ring round the cell were left out. Each relaxed hop was traced from end to end, in steps that move no atom by more than about 1 Å, so a short one may have no points but its ends and its top. No frequencies were calculated. Each energy is a single point on 16 k-points, with a search for lower electronic states, extrapolated from a smearing of 0.15 eV. There the program solves a few k-points and interpolates to the rest, and the search's trials take a coarser mesh. The other methods are such single points on r²SCAN's deciding structures, on 16 k-points, scaled to their own volume of Ru: PBEsol (480 eV, lengths × 0.9954) and RPBE (480 eV, lengths × 1.0116). Lengths, charges and moments are r²SCAN's. A route is a chain of hops that carries Be on without end, at least partly along the named direction, and its migration barrier is its highest point over that defect's lowest form. A guest and its vacancy or extra atom travel together, within about half the cell's width, so routes on which they part are left out. Each activation energy counts from the lowest state in its own cell, so where the interface binds the mover it can have a higher one than the crystal and still carry more. An activation energy adds the cost of forming that defect from the lowest state of Be in the same cell, with the host's atoms taken from or given to the perfect crystal.", "known_errors": "In random cases without a gap, a second search, twice as hard and on another potential, changed the easiest direction's value by 0.03 eV on average (2% of the mean value), and by over 0.1 eV in 4 of 32, and the other direction's by 0.02 eV on average (1% of the mean value), and by over 0.1 eV in 3 of 32. In tests, mostly of metals' grain boundaries, a new search in a cell of about twice the area changed the easiest direction's value by 0.15 eV on average (8% of the mean value), and by over 0.1 eV in 7 of 12, and the other direction's by 0.13 eV on average (6% of the mean value), and by over 0.1 eV in 3 of 11. One ordered boundary or interface at 0 K isn't a real one, which is more disordered and has many routes.", "lab_check": "This sort missed its lab check, of activation energies along wires' interfaces. Differences between liners or caps were off by 0.39 eV, or 128% of their measured size. Real liners and caps are often amorphous, and ours are crystals.", "clean_interface": {"method": "r²SCAN", "surface_cells_of_wire_and_partner": [25, 3], "angle_between_their_shortest_lattice_vectors_deg": 30.0, "wire_strain_percent": 0, "partner_principal_strains_percent": [2.6, 2.6], "wire_thickness_A": 12.5, "partner_thickness_A": 12.0, "wire_atoms_in_a_full_layer": 25, "wire_atoms_added_at_the_interface": 0, "wires_outer_layers": [{"atoms": 25, "spacing_from_the_partners_first_layer_A": 2.01}], "pairs_across_the_interface": {"Ru-N": {"shortest_A": 2.09, "within_2.6_A": {"pairs_per_nm2": 11.4, "mean_A": 2.26}}, "Ru-Si": {"shortest_A": 2.3, "within_3.08_A": {"pairs_per_nm2": 17.1, "mean_A": 2.69}}}, "work_of_separation_J_m2": 2.63, "work_of_parting_one_layer_within_the_wire_J_m2": 5.14, "found_by": "learned potentials' searches over translations and the number of the wire's atoms, with the lowest forms relaxed in r²SCAN. The orientation and termination were chosen, and the interface was kept sharp."}, "in_the_perfect_crystal": [{"defect": "Be on a site", "searched": {"PET-MAD": {"starts": 5, "forms": 1}, "r²SCAN": {"forms": 1}}, "forms": [{"form": "A", "Be": {"neighbours_A": {"Ru": [2.63, 2.63, 2.63, 2.63, 2.63, 2.63, 2.69, 2.7, 2.7, 2.7, 2.7, 2.7]}, "next_atom_beyond_those_A": 3.78, "Voronoi_volume_A3": 13.3, "from_the_nearest_Ru_site_A": 0.0, "Bader_charge_e": 1.41}, "over_the_lowest_form_eV": {"r²SCAN": 0.0}}], "lowest_form_over_the_lowest_state_of_Be_here_eV": {"r²SCAN": 0.0, "PBEsol": 0.0, "RPBE": 0.0}}, {"defect": "Be in place of Ru, with one Ru vacancy", "searched": {"PET-MAD": {"starts": 40, "forms": 10, "paths": 28}, "r²SCAN": {"forms": 8, "paths": 2, "further_tops_looked_at": 1}}, "forms": [{"form": "A", "Be": {"neighbours_A": {"Ru": [2.58, 2.58, 2.62, 2.63, 2.63, 2.67, 2.67, 2.68, 2.68, 2.69, 2.69]}, "next_atom_beyond_those_A": 3.72, "Voronoi_volume_A3": 14.1, "from_the_nearest_Ru_site_A": 0.06, "Bader_charge_e": 1.38}, "emptiest_Ru_site_before_it_was_emptied": {"neighbours_A": {"Ru": [2.64, 2.64, 2.64, 2.64, 2.64, 2.64, 2.7, 2.7, 2.7, 2.7, 2.7, 2.7]}, "next_atom_beyond_those_A": 3.78, "Voronoi_volume_A3": 13.5}, "nearest_atom_to_that_site_now_A": 2.59, "Be_to_that_A": 2.7, "over_the_lowest_form_eV": {"r²SCAN": 0.0}}, {"form": "B", "Be": {"neighbours_A": {"Ru": [2.58, 2.58, 2.61, 2.61, 2.64, 2.65, 2.66, 2.66, 2.67, 2.71, 2.75]}, "next_atom_beyond_those_A": 3.73, "Voronoi_volume_A3": 14.1, "from_the_nearest_Ru_site_A": 0.09, "Bader_charge_e": 1.38}, "emptiest_Ru_site_before_it_was_emptied": {"neighbours_A": {"Ru": [2.64, 2.64, 2.64, 2.64, 2.64, 2.64, 2.7, 2.7, 2.7, 2.7, 2.7, 2.7]}, "next_atom_beyond_those_A": 3.78, "Voronoi_volume_A3": 13.5}, "nearest_atom_to_that_site_now_A": 2.61, "Be_to_that_A": 2.79, "over_the_lowest_form_eV": {"r²SCAN": 0.07}}, {"form": "C", "Be": {"neighbours_A": {"Ru": [2.62, 2.62, 2.62, 2.62, 2.65, 2.65, 2.66, 2.66, 2.7, 2.7, 2.72, 2.72]}, "next_atom_beyond_those_A": 3.75, "Voronoi_volume_A3": 13.3, "from_the_nearest_Ru_site_A": 0.04, "Bader_charge_e": 1.41}, "emptiest_Ru_site_before_it_was_emptied": {"neighbours_A": {"Ru": [2.64, 2.64, 2.64, 2.64, 2.64, 2.64, 2.7, 2.7, 2.7, 2.7, 2.7, 2.7]}, "next_atom_beyond_those_A": 3.78, "Voronoi_volume_A3": 13.5}, "nearest_atom_to_that_site_now_A": 2.61, "Be_to_that_A": 4.72, "over_the_lowest_form_eV": {"r²SCAN": 0.1}}], "lowest_form_over_the_lowest_state_of_Be_here_eV": {"r²SCAN": 2.67, "PBEsol": 2.88, "RPBE": 2.51}, "main_hops": [{"hop": 1, "between_forms": ["A", "A"], "atoms_that_move_A": [["Be", 2.77]], "Be_at_the_top": {"neighbours_A": {"Ru": [2.34, 2.34, 2.34, 2.34]}, "next_atom_beyond_those_A": 2.97, "Voronoi_volume_A3": 16.4, "Bader_charge_e": 1.54}, "top_over_its_two_ends_eV": {"r²SCAN": [0.68, 0.68]}, "top_over_the_lowest_form_eV": {"r²SCAN": 0.68}}, {"hop": 2, "between_forms": ["A", "B"], "atoms_that_move_A": [["Ru", 2.55]], "Ru_at_the_top": {"neighbours_A": {"Be": [2.34], "Ru": [2.4, 2.5, 2.62, 2.74, 2.78]}, "next_atom_beyond_those_A": 3.03, "Voronoi_volume_A3": 17.0, "Bader_charge_e": -0.29}, "top_over_its_two_ends_eV": {"r²SCAN": [1.66, 1.59]}, "top_over_the_lowest_form_eV": {"r²SCAN": 1.66}}], "lowest_route_in_any_direction": {"hops_in_a_repeat": 6, "repeat_A": 4.26, "highest_hop": 2, "migration_barrier_eV": {"r²SCAN": 1.66, "PBEsol": 1.72, "RPBE": 1.52}}}, {"defect": "Be as an interstitial, or on a site beside an interstitial Ru atom", "searched": {"PET-MAD": {"starts": 47, "forms": 3, "paths": 24}, "r²SCAN": {"forms": 1, "paths": 1}}, "forms": [{"form": "A", "Be": {"neighbours_A": {"Ru": [2.05, 2.05, 2.05, 2.05, 2.05, 2.05]}, "next_atom_beyond_those_A": 3.31, "Voronoi_volume_A3": 8.6, "from_the_nearest_Ru_site_A": 1.89, "Bader_charge_e": 1.49}, "over_the_lowest_form_eV": {"r²SCAN": 0.0}}], "lowest_form_over_the_lowest_state_of_Be_here_eV": {"r²SCAN": 1.98, "PBEsol": 2.08, "RPBE": 1.88}, "main_hops": [{"hop": 1, "between_forms": ["A", "A"], "atoms_that_move_A": [["Be", 2.13]], "Be_at_the_top": {"neighbours_A": {"Ru": [1.92, 1.92, 1.92]}, "next_atom_beyond_those_A": 2.61, "Voronoi_volume_A3": 9.7, "Bader_charge_e": 1.5}, "top_over_its_two_ends_eV": {"r²SCAN": [1.51, 1.51]}, "top_over_the_lowest_form_eV": {"r²SCAN": 1.51}}], "lowest_route_in_any_direction": {"hops_in_a_repeat": 2, "repeat_A": 4.26, "highest_hop": 1, "migration_barrier_eV": {"r²SCAN": 1.51, "PBEsol": 1.55, "RPBE": 1.42}}}], "at_the_interface": [{"defect": "Be on a site", "searched": {"PET-MAD": {"starts": 34, "forms": 18}, "r²SCAN": {"forms": 1}}, "forms": [{"form": "A", "Be": {"height_A": -1.19, "neighbours_A": {"Ru": [2.44, 2.44, 2.44, 2.56, 2.56, 2.57, 2.7, 2.7, 2.7]}, "next_atom_beyond_those_A": 3.29, "Voronoi_volume_A3": 14.5, "from_the_nearest_Ru_site_A": 0.16, "Bader_charge_e": 1.44}, "over_the_lowest_form_eV": {"r²SCAN": 0.0}}], "lowest_form_over_the_lowest_state_of_Be_here_eV": {"r²SCAN": 0.43, "PBEsol": 0.31, "RPBE": 0.35}}, {"defect": "Be in place of Ru, with one Ru vacancy", "not_calculated": "The learned potential put this defect's forms, and any routes that it found, over 1 eV above another's."}, {"defect": "Be as an interstitial, or on a site beside an interstitial Ru atom", "searched": {"PET-MAD": {"starts": 266, "forms": 64, "paths": 117}, "r²SCAN": {"forms": 10, "paths": 12}}, "forms": [{"form": "A", "Be": {"height_A": 1.22, "neighbours_A": {"N": [1.63, 1.72, 1.78]}, "next_atom_beyond_those_A": 2.31, "Voronoi_volume_A3": 9.4, "from_the_nearest_Ru_site_A": 2.58, "Bader_charge_e": 1.7}, "host_atoms_well_off_their_sites": 1, "over_the_lowest_form_eV": {"r²SCAN": 0.0}}, {"form": "B", "Be": {"height_A": 1.15, "neighbours_A": {"N": [1.57, 1.75, 1.82], "Si": [2.06]}, "next_atom_beyond_those_A": 2.52, "Voronoi_volume_A3": 9.4, "from_the_nearest_Ru_site_A": 2.66, "Bader_charge_e": 1.7}, "over_the_lowest_form_eV": {"r²SCAN": 0.81}}], "lowest_form_over_the_lowest_state_of_Be_here_eV": {"r²SCAN": 0.0, "PBEsol": 0.0, "RPBE": 0.0}, "main_hops": [{"hop": 1, "between_forms": ["B", "A"], "atoms_that_move_A": [["Be", 2.67]], "Be_at_the_top": {"height_A": 1.9, "neighbours_A": {"N": [1.59, 1.77]}, "next_atom_beyond_those_A": 2.0, "Voronoi_volume_A3": 9.1, "Bader_charge_e": 1.73}, "top_over_its_two_ends_eV": {"r²SCAN": [0.49, 1.31]}, "top_over_the_lowest_form_eV": {"r²SCAN": 1.31}}], "lowest_route_along_[2-1-10]": {"hops_in_a_repeat": 10, "repeat_A": {"[2-1-10]": 13.52, "[01-10]": 0.0}, "highest_hop": 1, "migration_barrier_eV": {"r²SCAN": 1.31, "PBEsol": 1.31, "RPBE": 1.27}}, "lowest_route_along_[01-10]": {"hops_in_a_repeat": 10, "repeat_A": {"[2-1-10]": 6.76, "[01-10]": 11.71}, "highest_hop": 1, "migration_barrier_eV": {"r²SCAN": 1.31, "PBEsol": 1.31, "RPBE": 1.27}}}], "result": {"in the perfect crystal": {"carried_in_r²SCAN_by": "Be as an interstitial, or on a site beside an interstitial Ru atom", "activation_energy_eV": {"r²SCAN": 3.49, "PBEsol": 3.62, "RPBE": 3.3}}, "along [2-1-10]": {"carried_in_r²SCAN_by": "Be as an interstitial, or on a site beside an interstitial Ru atom", "activation_energy_eV": {"r²SCAN": 1.31, "PBEsol": 1.31, "RPBE": 1.27}}, "along [01-10]": {"carried_in_r²SCAN_by": "Be as an interstitial, or on a site beside an interstitial Ru atom", "activation_energy_eV": {"r²SCAN": 1.31, "PBEsol": 1.31, "RPBE": 1.27}}, "segregation_energy_eV_negative_if_bound": {"r²SCAN": -1.5, "PBEsol": -1.45, "RPBE": -1.37}, "easiest_direction_less_the_perfect_crystal_eV": {"r²SCAN": -2.19, "PBEsol": -2.31, "RPBE": -2.04}, "with_the_segregation_energy_counted": {"about": "That difference plus the segregation energy is the change in the activation energy of the flux of Be, while it's dilute and in equilibrium with the perfect crystal. A strongly bound one soon fills its sites, and then gains less.", "easiest_direction_less_the_perfect_crystal_eV": {"r²SCAN": -3.69, "PBEsol": -3.77, "RPBE": -3.4}, "agreement": "The methods agree on the sign. In r²SCAN, PBEsol and RPBE that flux has a lower activation energy along the interface. They span 0.37 eV, or 10% of the largest."}, "log10_rates": {"about": "The common logarithm of (kT/h) exp(−E/kT), per second, with that activation energy as E. The prefactor is assumed, and entropies and correlation are left out, so it may be off by a few powers of ten.", "at_100_C": {"easiest direction": {"r²SCAN": -4.8, "PBEsol": -4.8, "RPBE": -4.3, "spread": 0.5}, "perfect crystal": {"r²SCAN": -34.2, "PBEsol": -36.0, "RPBE": -31.7, "spread": 4.3}}, "at_400_C": {"easiest direction": {"r²SCAN": 3.3, "PBEsol": 3.3, "RPBE": 3.6, "spread": 0.3}, "perfect crystal": {"r²SCAN": -13.0, "PBEsol": -14.0, "RPBE": -11.6, "spread": 2.4}}}}, "structures": {"of": "Be as an interstitial, or on a site beside an interstitial Ru atom, at the interface, relaxed in r²SCAN", "cell_A": [[13.5215, 0.0, 0.0], [-6.7608, 11.71, 0.0], [0.0, 0.0, 24.551]], "interface_at_z_A": 12.28, "symbols": "Si Si Si N N N N Si Si Si N N N N Si Si Si N N N N Si Si Si N N N N Si Si Si N N N N Si Si Si N N N N Ru Ru Ru Ru Ru Ru Ru Ru Ru Ru Ru Ru Ru Ru Ru Ru Ru Ru Ru Ru Ru Ru Ru Ru Ru Si Si Si N N N N Si Si Si N N N N Si Si Si N N N N Si Si Si N N N N Si Si Si N N N N Si Si Si N N N N Si Si Si N N N N Si Si Si N N N N Si Si Si N N N N Si Si Si N N N N Si Si Si N N N N Si Si Si N N N N Si Si Si N N N N Si Si Si N N N N Si Si Si N N N N Si Si Si N N N N Si Si Si N N N N Si Si Si N N N N Ru Ru Ru Ru Ru Ru Ru Ru Ru Ru Ru Ru Ru Ru Ru Ru Ru Ru Ru Ru Ru Ru Ru Ru Ru Ru Ru Ru Ru Ru Ru Ru Ru Ru Ru Ru Ru Ru Ru Ru Ru Ru Ru Ru Ru Ru Ru Ru Ru Ru Ru Ru Ru Ru Ru Ru Ru Ru Ru Ru Ru Ru Ru Ru Ru Ru Ru Ru Ru Ru Ru Ru Ru Ru Ru Ru Ru Ru Ru Ru Ru Ru Ru Ru Ru Ru Ru Ru Ru Ru Ru Ru Ru Ru Ru Ru Ru Ru Ru Ru Ru Ru Ru Ru Ru Ru Ru Ru Ru Ru Ru Ru Ru Ru Ru Ru Ru Ru Ru Ru Ru Ru Ru Ru Ru Be", "lowest_form_A": [[5.56, 6.4, 21.94], [5.19, 9.4, 21.88], [2.72, 7.6, 21.95], [4.49, 7.79, 22.01], [11.28, 1.07, 21.82], [6.95, 1.43, 21.82], [2.04, 9.21, 21.82], [-1.22, 10.32, 21.88], [5.22, 1.65, 21.95], [-4.0, 11.5, 21.94], [4.5, 0.03, 22.01], [4.53, 5.0, 21.82], [0.17, 5.33, 21.82], [2.06, 1.39, 21.82], [-1.19, 2.46, 21.95], [-1.56, 5.52, 21.94], [9.54, 3.7, 21.88], [-2.23, 3.9, 22.01], [-2.26, 8.89, 21.8], [6.95, 9.22, 21.8], [8.83, 5.32, 21.8], [7.97, 1.47, 23.22], [1.5, 10.07, 23.22], [10.8, 0.17, 23.22], [9.01, 0.0, 23.22], [2.04, 6.82, 23.37], [6.61, 6.43, 23.38], [4.72, 10.33, 23.2], [1.08, 5.34, 23.28], [1.6, 2.17, 23.28], [4.08, 4.2, 23.28], [2.25, 3.9, 23.21], [-4.5, 10.58, 23.38], [-0.18, 10.26, 23.2], [4.88, 2.63, 23.37], [7.9, 9.18, 23.23], [8.38, 6.16, 23.23], [-2.76, 8.08, 23.23], [-4.51, 7.81, 23.18], [8.97, 2.83, 23.2], [-0.17, 2.26, 23.37], [-2.11, 6.41, 23.38], [4.95, 10.17, 0.68], [10.39, 0.82, 0.84], [9.0, 3.11, 0.68], [7.59, 5.4, 0.71], [6.31, 7.77, 0.62], [-5.88, 10.24, 0.71], [-0.46, 0.89, 0.66], [-1.81, 3.14, 0.74], [-3.13, 5.49, 0.62], [-4.51, 7.81, 0.79], [-3.19, 10.16, 0.62], [2.24, 0.79, 0.64], [0.85, 3.18, 0.82], [-0.44, 5.47, 0.64], [-1.72, 7.78, 0.71], [-0.43, 10.15, 0.68], [4.94, 0.76, 0.74], [3.58, 3.05, 0.82], [2.33, 5.48, 0.82], [1.0, 7.76, 0.66], [2.27, 10.11, 0.84], [7.61, 0.78, 0.84], [6.22, 3.07, 0.66], [4.96, 5.45, 0.64], [3.63, 7.81, 0.74], [5.53, 6.22, 13.28], [5.91, 10.13, 13.12], [2.4, 7.28, 13.27], [4.25, 7.46, 13.12], [11.23, 1.19, 13.29], [6.8, 1.3, 13.32], [2.24, 9.03, 13.46], [-1.16, 10.09, 13.31], [5.09, 1.46, 13.35], [-4.06, 11.36, 13.29], [-2.26, 11.48, 13.37], [4.66, 4.72, 13.3], [0.14, 5.19, 13.25], [2.12, 1.32, 13.22], [-1.24, 2.57, 13.31], [-1.59, 5.53, 13.28], [9.36, 3.63, 13.28], [11.12, 3.93, 13.36], [-2.18, 8.7, 13.24], [7.11, 8.99, 13.36], [8.63, 5.2, 13.2], [7.89, 1.33, 14.63], [1.56, 10.01, 14.69], [10.72, 0.22, 14.58], [8.99, -0.08, 14.56], [2.12, 6.58, 14.8], [6.51, 6.32, 14.72], [4.76, 10.24, 14.54], [1.15, 5.14, 14.69], [1.56, 2.2, 14.62], [4.01, 3.96, 14.66], [2.25, 3.8, 14.56], [-4.52, 10.55, 14.76], [-0.18, 10.14, 14.72], [4.64, 2.34, 14.77], [8.07, 9.07, 14.72], [8.24, 6.11, 14.62], [-2.72, 7.87, 14.66], [-4.45, 7.66, 14.66], [8.91, 2.76, 14.7], [-0.2, 2.44, 14.7], [-2.0, 6.31, 14.76], [5.52, 6.3, 16.12], [5.25, 9.34, 16.07], [2.71, 7.54, 16.15], [4.47, 7.74, 16.04], [11.28, 0.96, 16.08], [6.96, 1.35, 16.13], [2.03, 9.17, 16.15], [-1.22, 10.19, 16.14], [5.21, 1.52, 16.18], [-4.01, 11.45, 16.16], [4.51, -0.09, 16.15], [4.5, 4.86, 16.11], [0.19, 5.19, 16.16], [2.0, 1.34, 16.1], [-1.22, 2.4, 16.13], [-1.56, 5.42, 16.17], [9.47, 3.64, 16.11], [11.23, 3.81, 16.11], [-2.24, 8.76, 16.11], [6.99, 9.17, 16.12], [8.74, 5.25, 16.09], [7.96, 1.37, 17.55], [1.54, 10.04, 17.56], [10.77, 0.13, 17.52], [9.01, -0.06, 17.53], [2.22, 6.71, 17.6], [6.51, 6.32, 17.56], [4.75, 10.22, 17.5], [1.2, 5.26, 17.57], [1.52, 2.22, 17.54], [4.0, 4.03, 17.56], [2.24, 3.84, 17.54], [-4.53, 10.62, 17.6], [-0.22, 10.21, 17.57], [4.73, 2.42, 17.6], [7.97, 9.18, 17.56], [8.28, 6.14, 17.52], [-2.76, 7.93, 17.54], [-4.52, 7.75, 17.54], [8.99, 2.81, 17.56], [-0.23, 2.39, 17.57], [-2.04, 6.32, 17.59], [5.54, 6.34, 19.01], [5.21, 9.38, 18.97], [2.74, 7.58, 19.03], [4.5, 7.77, 19.01], [11.29, 0.99, 18.96], [6.98, 1.41, 18.99], [2.01, 9.19, 19.0], [-1.22, 10.25, 19.0], [5.22, 1.58, 19.05], [-4.01, 11.49, 19.03], [4.5, -0.03, 19.04], [4.51, 4.9, 18.98], [0.21, 5.31, 19.01], [2.01, 1.38, 18.99], [-1.22, 2.43, 19.02], [-1.55, 5.48, 19.04], [9.5, 3.68, 18.99], [-2.26, 3.86, 19.03], [-2.24, 8.8, 18.97], [6.97, 9.22, 18.98], [8.76, 5.29, 18.96], [7.98, 1.42, 20.42], [1.53, 10.08, 20.41], [10.78, 0.16, 20.41], [9.01, -0.02, 20.44], [2.24, 6.74, 20.48], [6.53, 6.36, 20.46], [4.73, 10.25, 20.4], [1.21, 5.31, 20.43], [1.53, 2.27, 20.41], [4.01, 4.08, 20.43], [2.25, 3.89, 20.45], [-4.51, 10.65, 20.48], [-0.23, 10.26, 20.42], [4.73, 2.47, 20.47], [7.97, 9.22, 20.41], [8.29, 6.18, 20.39], [-2.76, 7.98, 20.4], [-4.51, 7.79, 20.42], [9.02, 2.85, 20.43], [-0.22, 2.44, 20.46], [-2.04, 6.36, 20.47], [3.63, 10.96, 2.86], [8.99, 1.6, 2.86], [7.65, 3.91, 2.76], [6.32, 6.28, 2.84], [4.99, 8.62, 2.74], [6.3, 10.96, 2.76], [11.74, 1.6, 2.78], [10.34, 3.94, 2.73], [9.02, 6.22, 2.76], [7.63, 8.63, 2.76], [-4.48, 10.93, 2.84], [0.92, 1.56, 2.78], [-0.49, 3.96, 2.8], [-1.82, 6.26, 2.84], [-3.11, 8.62, 2.76], [-1.8, 10.91, 2.74], [3.6, 1.53, 2.81], [2.26, 3.92, 2.82], [0.88, 6.26, 2.78], [-0.43, 8.6, 2.76], [0.9, 10.92, 2.86], [6.29, 1.58, 2.79], [4.97, 3.94, 2.78], [3.66, 6.28, 2.8], [2.26, 8.58, 2.79], [4.98, 10.16, 4.92], [10.38, 0.83, 4.92], [9.02, 3.18, 4.92], [7.67, 5.49, 4.9], [6.31, 7.85, 4.9], [7.66, 10.18, 4.9], [-0.45, 0.82, 4.92], [11.71, 3.16, 4.93], [10.36, 5.49, 4.92], [-4.5, 7.84, 4.9], [-3.13, 10.17, 4.92], [2.26, 0.81, 4.9], [0.9, 3.16, 4.92], [-0.45, 5.5, 4.9], [-1.79, 7.85, 4.91], [-0.47, 10.17, 4.93], [4.97, 0.8, 4.93], [3.62, 3.15, 4.92], [2.26, 5.52, 4.93], [0.91, 7.84, 4.93], [2.26, 10.17, 4.93], [7.65, 0.81, 4.93], [6.32, 3.15, 4.93], [4.97, 5.5, 4.92], [3.62, 7.85, 4.93], [3.61, 10.99, 7.06], [9.02, 1.62, 7.08], [7.68, 3.96, 7.08], [6.33, 6.3, 7.09], [4.96, 8.63, 7.07], [6.32, 10.98, 7.03], [11.74, 1.62, 7.06], [10.38, 3.95, 7.07], [9.03, 6.31, 7.05], [7.68, 8.62, 7.03], [-4.49, 10.98, 7.06], [0.93, 1.63, 7.07], [-0.42, 3.95, 7.08], [-1.79, 6.31, 7.08], [-3.16, 8.63, 7.06], [-1.78, 10.99, 7.07], [3.63, 1.63, 7.09], [2.27, 3.96, 7.04], [0.92, 6.3, 7.1], [-0.44, 8.65, 7.08], [0.9, 10.99, 7.09], [6.32, 1.64, 7.09], [4.96, 3.95, 7.09], [3.6, 6.3, 7.1], [2.24, 8.64, 7.09], [4.94, 10.21, 9.14], [10.38, 0.85, 9.17], [9.03, 3.18, 9.22], [7.73, 5.53, 9.17], [6.33, 7.9, 9.17], [7.66, 10.17, 9.09], [-0.4, 0.88, 9.13], [-1.73, 3.17, 9.19], [10.37, 5.54, 9.16], [-4.5, 7.87, 9.24], [-3.14, 10.19, 9.15], [2.27, 0.87, 9.15], [0.94, 3.17, 9.27], [-0.41, 5.51, 9.15], [-1.8, 7.92, 9.16], [-0.43, 10.21, 9.22], [4.97, 0.91, 9.22], [3.65, 3.2, 9.27], [2.23, 5.54, 9.26], [0.88, 7.86, 9.28], [2.25, 10.24, 9.21], [7.68, 0.87, 9.22], [6.34, 3.22, 9.24], [4.97, 5.51, 9.18], [3.59, 7.89, 9.21], [3.6, 11.04, 11.2], [9.07, 1.59, 11.27], [7.72, 4.08, 11.35], [6.35, 6.34, 11.13], [4.92, 8.64, 11.36], [6.34, 11.02, 11.1], [11.77, 1.52, 11.23], [10.52, 3.99, 11.21], [9.07, 6.26, 11.31], [7.64, 8.71, 11.32], [-4.52, 10.92, 11.1], [0.99, 1.56, 11.35], [-0.3, 3.97, 11.4], [-1.78, 6.33, 11.14], [-3.12, 8.69, 11.32], [-1.86, 11.08, 11.22], [3.58, 1.71, 11.42], [2.3, 3.98, 11.27], [0.93, 6.31, 11.55], [-0.52, 8.64, 11.36], [0.94, 11.07, 11.27], [6.44, 1.7, 11.29], [4.97, 4.04, 11.36], [3.65, 6.38, 11.24], [2.17, 8.78, 11.28], [3.87, 9.09, 13.5]], "top_of_the_easiest_route_A": [[5.56, 6.4, 21.94], [5.19, 9.4, 21.88], [2.72, 7.6, 21.95], [4.49, 7.79, 22.01], [11.28, 1.07, 21.82], [6.95, 1.43, 21.82], [2.04, 9.21, 21.82], [-1.22, 10.32, 21.88], [5.22, 1.65, 21.95], [-4.0, 11.5, 21.94], [4.5, 0.03, 22.01], [4.53, 5.0, 21.82], [0.17, 5.33, 21.82], [2.06, 1.39, 21.82], [-1.19, 2.46, 21.95], [-1.56, 5.52, 21.94], [9.54, 3.7, 21.88], [-2.23, 3.9, 22.01], [-2.26, 8.89, 21.8], [6.95, 9.22, 21.8], [8.83, 5.32, 21.8], [7.97, 1.47, 23.22], [1.5, 10.07, 23.22], [10.8, 0.17, 23.22], [9.01, 0.0, 23.22], [2.04, 6.82, 23.37], [6.61, 6.43, 23.38], [4.72, 10.33, 23.2], [1.08, 5.34, 23.28], [1.6, 2.17, 23.28], [4.08, 4.2, 23.28], [2.25, 3.9, 23.21], [-4.5, 10.58, 23.38], [-0.18, 10.26, 23.2], [4.88, 2.63, 23.37], [7.9, 9.18, 23.23], [8.38, 6.16, 23.23], [-2.76, 8.08, 23.23], [-4.51, 7.81, 23.18], [8.97, 2.83, 23.2], [-0.17, 2.26, 23.37], [-2.11, 6.41, 23.38], [4.95, 10.17, 0.68], [10.39, 0.82, 0.84], [9.0, 3.11, 0.68], [7.59, 5.4, 0.71], [6.31, 7.77, 0.62], [-5.88, 10.24, 0.71], [-0.46, 0.89, 0.66], [-1.81, 3.14, 0.74], [-3.13, 5.49, 0.62], [-4.51, 7.81, 0.79], [-3.19, 10.16, 0.62], [2.24, 0.79, 0.64], [0.85, 3.18, 0.82], [-0.44, 5.47, 0.64], [-1.72, 7.78, 0.71], [-0.43, 10.15, 0.68], [4.94, 0.76, 0.74], [3.58, 3.05, 0.82], [2.33, 5.48, 0.82], [1.0, 7.76, 0.66], [2.27, 10.11, 0.84], [7.61, 0.78, 0.84], [6.22, 3.07, 0.66], [4.96, 5.45, 0.64], [3.63, 7.81, 0.74], [5.73, 6.4, 13.29], [5.39, 9.54, 13.32], [2.98, 7.57, 13.36], [4.74, 7.9, 13.37], [11.4, 1.27, 13.37], [6.89, 1.33, 13.31], [2.24, 9.11, 13.34], [-1.04, 10.2, 13.28], [5.17, 1.55, 13.31], [-3.98, 11.47, 13.28], [-2.19, 11.57, 13.36], [4.58, 5.07, 13.23], [0.45, 5.66, 13.29], [2.19, 1.42, 13.25], [-0.83, 2.38, 13.25], [-1.25, 5.72, 13.22], [8.51, 3.84, 13.16], [11.79, 3.97, 13.08], [-2.06, 8.8, 13.2], [7.09, 9.35, 13.25], [9.17, 5.36, 13.51], [7.98, 1.35, 14.6], [1.68, 10.06, 14.63], [10.85, 0.26, 14.62], [9.1, 0.0, 14.55], [2.47, 6.74, 14.79], [6.69, 6.37, 14.75], [4.83, 10.38, 14.71], [1.37, 5.39, 14.67], [1.72, 2.32, 14.67], [4.09, 4.14, 14.62], [2.36, 3.94, 14.57], [-4.45, 10.7, 14.76], [-0.07, 10.24, 14.71], [4.76, 2.51, 14.71], [8.08, 9.29, 14.66], [8.44, 6.29, 14.72], [-2.64, 8.01, 14.61], [-4.39, 7.88, 14.63], [8.94, 2.93, 14.63], [-0.02, 2.47, 14.77], [-1.9, 6.43, 14.69], [5.64, 6.4, 16.15], [5.31, 9.46, 16.12], [2.87, 7.65, 16.19], [4.62, 7.84, 16.14], [11.32, 1.07, 16.12], [7.04, 1.44, 16.1], [2.12, 9.25, 16.14], [-1.12, 10.29, 16.11], [5.29, 1.64, 16.13], [-3.92, 11.55, 16.16], [4.6, 0.01, 16.11], [4.61, 4.95, 16.11], [0.31, 5.36, 16.1], [2.14, 1.46, 16.14], [-1.13, 2.45, 16.1], [-1.44, 5.57, 16.09], [9.42, 3.76, 16.15], [11.24, 3.91, 15.85], [-2.16, 8.86, 16.09], [7.06, 9.28, 16.1], [8.82, 5.38, 16.19], [8.0, 1.42, 17.54], [1.59, 10.1, 17.55], [10.82, 0.2, 17.54], [9.06, 0.01, 17.53], [2.3, 6.78, 17.6], [6.58, 6.39, 17.61], [4.8, 10.31, 17.56], [1.27, 5.35, 17.56], [1.59, 2.31, 17.55], [4.07, 4.11, 17.54], [2.31, 3.92, 17.53], [-4.46, 10.7, 17.58], [-0.16, 10.28, 17.56], [4.8, 2.5, 17.57], [8.03, 9.26, 17.54], [8.33, 6.24, 17.6], [-2.7, 8.01, 17.51], [-4.45, 7.83, 17.55], [9.02, 2.88, 17.56], [-0.19, 2.5, 17.57], [-1.97, 6.38, 17.54], [5.57, 6.4, 19.04], [5.25, 9.44, 18.99], [2.78, 7.63, 19.05], [4.54, 7.82, 19.05], [11.31, 1.05, 18.98], [7.01, 1.45, 18.98], [2.04, 9.24, 19.0], [-1.18, 10.29, 18.99], [5.25, 1.63, 19.02], [-3.98, 11.54, 19.03], [4.53, 0.01, 19.03], [4.56, 4.95, 18.99], [0.25, 5.36, 18.98], [2.03, 1.44, 18.99], [-1.18, 2.48, 19.02], [-1.5, 5.53, 19.0], [9.54, 3.73, 19.0], [-2.23, 3.91, 18.96], [-2.19, 8.84, 18.96], [7.02, 9.27, 18.97], [8.81, 5.34, 19.0], [7.99, 1.44, 20.42], [1.54, 10.1, 20.42], [10.79, 0.19, 20.41], [9.03, 0.01, 20.44], [2.25, 6.77, 20.48], [6.55, 6.38, 20.48], [4.75, 10.28, 20.42], [1.22, 5.34, 20.43], [1.55, 2.3, 20.43], [4.03, 4.1, 20.42], [2.26, 3.91, 20.44], [-4.5, 10.67, 20.46], [-0.22, 10.29, 20.42], [4.75, 2.49, 20.46], [7.99, 9.24, 20.41], [8.31, 6.21, 20.42], [-2.74, 8.0, 20.39], [-4.49, 7.82, 20.42], [9.04, 2.87, 20.42], [-0.21, 2.48, 20.47], [-2.02, 6.38, 20.45], [3.62, 10.94, 2.86], [8.98, 1.58, 2.86], [7.64, 3.89, 2.76], [6.3, 6.27, 2.84], [4.98, 8.6, 2.73], [6.29, 10.94, 2.76], [11.73, 1.57, 2.79], [10.33, 3.92, 2.74], [9.0, 6.2, 2.75], [7.62, 8.61, 2.76], [-4.5, 10.91, 2.84], [0.9, 1.54, 2.78], [-0.5, 3.94, 2.8], [-1.84, 6.23, 2.84], [-3.13, 8.6, 2.76], [-1.82, 10.9, 2.73], [3.58, 1.5, 2.8], [2.24, 3.9, 2.82], [0.87, 6.24, 2.78], [-0.44, 8.58, 2.76], [0.88, 10.9, 2.86], [6.28, 1.56, 2.78], [4.96, 3.92, 2.78], [3.64, 6.26, 2.81], [2.25, 8.56, 2.78], [4.95, 10.13, 4.92], [10.35, 0.78, 4.93], [8.99, 3.13, 4.91], [7.64, 5.45, 4.9], [6.28, 7.82, 4.92], [7.63, 10.14, 4.91], [-0.48, 0.77, 4.92], [11.68, 3.11, 4.93], [10.33, 5.45, 4.9], [-4.53, 7.8, 4.9], [-3.17, 10.14, 4.92], [2.23, 0.77, 4.9], [0.86, 3.11, 4.92], [-0.48, 5.46, 4.91], [-1.82, 7.81, 4.9], [-0.5, 10.13, 4.92], [4.93, 0.76, 4.93], [3.59, 3.1, 4.93], [2.23, 5.47, 4.92], [0.88, 7.8, 4.92], [2.24, 10.13, 4.93], [7.62, 0.77, 4.92], [6.28, 3.11, 4.92], [4.94, 5.46, 4.9], [3.59, 7.81, 4.93], [3.57, 10.9, 7.08], [8.98, 1.54, 7.06], [7.63, 3.89, 7.04], [6.28, 6.24, 7.06], [4.91, 8.58, 7.07], [6.27, 10.91, 7.07], [11.7, 1.53, 7.09], [10.34, 3.88, 7.06], [9.0, 6.25, 7.04], [7.65, 8.56, 7.06], [-4.55, 10.92, 7.08], [0.86, 1.55, 7.09], [-0.48, 3.88, 7.09], [-1.84, 6.24, 7.08], [-3.2, 8.57, 7.05], [-1.84, 10.92, 7.07], [3.57, 1.57, 7.08], [2.21, 3.9, 7.04], [0.88, 6.24, 7.08], [-0.49, 8.58, 7.07], [0.86, 10.91, 7.08], [6.27, 1.55, 7.07], [4.9, 3.9, 7.07], [3.55, 6.23, 7.09], [2.2, 8.57, 7.09], [4.9, 10.14, 9.22], [10.32, 0.74, 9.2], [8.99, 3.08, 9.15], [7.67, 5.46, 9.1], [6.28, 7.8, 9.15], [7.58, 10.09, 9.16], [-0.47, 0.74, 9.27], [-1.86, 3.07, 9.2], [10.28, 5.43, 9.16], [-4.55, 7.78, 9.25], [-3.21, 10.12, 9.16], [2.21, 0.8, 9.15], [0.86, 3.07, 9.25], [-0.48, 5.46, 9.16], [-1.87, 7.85, 9.16], [-0.49, 10.14, 9.21], [4.9, 0.83, 9.2], [3.57, 3.13, 9.27], [2.19, 5.47, 9.26], [0.82, 7.79, 9.24], [2.18, 10.12, 9.22], [7.61, 0.77, 9.17], [6.23, 3.12, 9.14], [4.9, 5.44, 9.15], [3.5, 7.76, 9.22], [3.48, 10.9, 11.26], [8.96, 1.5, 11.21], [7.59, 3.89, 11.12], [6.36, 6.24, 11.1], [4.88, 8.47, 11.23], [6.33, 10.85, 11.34], [11.62, 1.4, 11.28], [10.38, 3.86, 11.3], [8.99, 6.15, 11.34], [7.58, 8.58, 11.32], [-4.57, 10.91, 11.13], [0.86, 1.57, 11.52], [-0.56, 3.88, 11.21], [-1.88, 6.26, 11.1], [-3.17, 8.64, 11.31], [-1.94, 11.02, 11.2], [3.5, 1.66, 11.4], [0.81, 6.19, 11.33], [-0.6, 8.57, 11.33], [0.86, 10.96, 11.27], [6.35, 1.63, 11.24], [4.93, 3.98, 11.35], [3.52, 6.15, 11.41], [2.1, 8.63, 11.3], [2.18, 3.91, 11.27], [-2.88, 3.88, 14.18]]}, "run_times": ["search for forms and paths on the learned potential PET-MAD, 21 runs (95 to 319 atoms): 2 to 961 s each on 8 vCPUs (AMD EPYC, AMD EPYC 9755, Intel Xeon).", "search for forms and paths on the learned potential PET-MAD, 3 runs (317 to 319 atoms): 50 to 22,019 s each on 16 vCPUs (AMD EPYC 9755, Intel Xeon 6975P-C).", "force constants on the learned potential PET-MAD, from which DFT's optimiser starts, 11 runs (318 to 319 atoms): 149 to 944 s each on 8 vCPUs (AMD EPYC 9755).", "r²SCAN relaxations of forms, paths and saddles in the DFT code, 13 runs (318 to 319 atoms): 14 to 193 s each on one H100.", "r²SCAN single point, with a search for lower electronic states, in the DFT code, 4 runs (318 to 319 atoms): 100 to 123 s each on one H100.", "PBEsol stresses of the perfect crystal, for its lattice, in the DFT code (2 atoms): 13 s on 16 vCPUs (AMD EPYC).", "PBEsol single point, with a search for lower electronic states, in the DFT code, 3 runs (318 to 319 atoms): 54 to 78 s each on one H100.", "RPBE stresses of the perfect crystal, for its lattice, in the DFT code (2 atoms): 13 s on 16 vCPUs (AMD EPYC).", "RPBE single point, with a search for lower electronic states, in the DFT code, 3 runs (318 to 319 atoms): 56 to 57 s each on one H100.", "r²SCAN single point, with a search for lower electronic states, in the DFT code (318 atoms): 100 s on one H200.", "PBEsol single point, with a search for lower electronic states, in the DFT code (318 atoms): 60 s on one H200.", "RPBE single point, with a search for lower electronic states, in the DFT code (318 atoms): 60 s on one H200.", "r²SCAN relaxations of forms, paths and saddles in the DFT code, 12 runs (95 to 97 atoms): 266 to 702 s each on 8 vCPUs (AMD EPYC 9755).", "r²SCAN single point, with a search for lower electronic states, in the DFT code, 9 runs (95 to 97 atoms): 584 to 1,645 s each on 8 vCPUs (AMD EPYC, AMD EPYC 9755).", "PBEsol single point, with a search for lower electronic states, in the DFT code, 6 runs (95 to 97 atoms): 355 to 965 s each on 8 vCPUs (AMD EPYC, AMD EPYC 9755).", "RPBE single point, with a search for lower electronic states, in the DFT code, 6 runs (95 to 97 atoms): 338 to 1,034 s each on 8 vCPUs (AMD EPYC, AMD EPYC 9755)."]}